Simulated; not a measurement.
{"formula": "GdPoI", "space_group": "Pmmn", "property": "magnetic ground state among collinear orders", "method": {"name": "r²SCAN+rVV10", "program": "dft", "known_error": "On compounds whose moments are Gd's in our tests, it told rightly whether a magnet has a net moment or is an antiferromagnet in 74 of 88, and gave a net moment to 14 of the 68 antiferromagnets."}, "notes": ["The moments are spins alone, and a site's is that within a sphere whose radius is about 0.4 of its atom's shortest bond.", "The values with spin–orbit coupling rest on a further run, with no atom moved and the spins started along c. All the others leave it out.", "Nearly all the compounds of Po from which the hull is built are copies of like elements' compounds, so a missing competing phase is likelier than usual.", "Without spin–orbit coupling, the gap in r²SCAN+rVV10 of a compound of Pb, Bi or Po can be far wider than the real one, as it is in PbTe and Bi₂Te₃.", "With spin–orbit coupling a gap in r²SCAN+rVV10 is usually too narrow, so it needn't be nearer the real one than the gap without."], "caution": "Some of these results are doubtful; see the notes after them.", "structure": {"origin_choice": 2, "cell": {"a": 4.4, "b": 6.295, "c": 8.687}, "sites": [["Gd", "2a", 0.25, 0.25, 0.1358], ["Po", "2b", 0.25, 0.75, 0.1296], ["I", "2b", 0.25, 0.75, 0.6187]], "relaxed_in": "r²SCAN+rVV10", "starting_structure": "a guess, made by putting other elements into another crystal's structure, with its cell estimated from like compounds, by learned potentials and a fit to DFT's volumes"}, "values": {"magnetic_order": "antiferromagnetic", "kind_of_order_is_decided_in_this_method": true, "net_moment_μB_per_formula_unit": 0.0, "site_moments_μB": {"Gd": [7.03, -7.03]}, "with_spin_orbit": {"sizes_of_spin_moments_μB": {"Gd": 7.0}}, "without_it_on_the_same_k_points": {"sizes_of_spin_moments_μB": {"Gd": 7.03}}, "list_of_orders": [{"order": "the ground state's order (spins opposed in all of the Gd–Gd pairs at 4.40 Å, half at 4.51 Å, all at 6.29 Å and half at 7.40 Å)", "energy_meV_per_magnetic_atom": -5.0}, {"order": "spins opposed in none of the Gd–Gd pairs at 4.40 Å, half at 4.51 Å, all at 6.29 Å and half at 7.40 Å", "energy_meV_per_magnetic_atom": -4.7}, {"order": "spins opposed in none of the Gd–Gd pairs at 4.40 Å, all at 4.51 Å, none at 6.29 Å and none at 7.40 Å", "energy_meV_per_magnetic_atom": -1.6}, {"order": "spins opposed in none of the Gd–Gd pairs at 4.40 Å, all at 4.51 Å, none at 6.29 Å and all at 7.40 Å", "energy_meV_per_magnetic_atom": -1.6}, {"order": "parallel spins", "energy_meV_per_magnetic_atom": 0}]}, "ground_state": {"method": "r²SCAN+rVV10", "program": "dft", "energy_above_hull_meV_per_atom": 9}, "notes_on_the_results": {"notes": ["By their coarse meshes of k-points, the list's energies can be several meV off.", "The crystal's relaxation moved far from the starting structure.", "Spins are opposed in all of the Gd–Gd pairs at 4.40 Å and in half at 4.51 Å. The spins form alternating (110) layers, 3.6 Å apart.", "This is the lowest state found from 12 collinear starts. The list's distances and energies, per Gd, are from rougher runs with fewer k-points, on the structure relaxed from parallel spins. With the full k-points, and relaxed only where that promised a gain, this state lies 4.4 meV per Gd below parallel spins. Relaxing this order promised next to no gain, so its structure is the one to which the parallel start relaxed. The list leaves out further states, from −1.4 up."]}}